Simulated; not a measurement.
{"formula": "Rb2Na3I5", "space_group": "C2/m", "property": "orbital make-up of the electronic states", "method": {"name": "r²SCAN+rVV10, with Löwdin's projections of the states", "program": "our DFT code", "known_error": "In our tests on 61 crystals, our DFT code and VASP agreed within 0.05 eV on a centre and 1 point on a share nine times in ten, but another choice of orbitals often changes a share by 10 to 60% of itself, and typically moves a centre by 0.1 eV, or by 0.3 for an early metal's d and 0.7 for a metal's p."}, "notes": ["Our DFT code projects the states on free atoms' orbitals, made orthogonal by Löwdin's method, and our own script averages over energy, so counts and shares are approximate.", "A shell's centre is the mean energy of the middle 80% of its filled states, over all its element's atoms, and its marks are the means around their 10% and 90% points. Its count includes its share of the bonds, so a formally empty shell has one too.", "Energies are from the valence-band top, and states are counted down to −17 eV. A shell may have gaps between its marks, so its centre is a mean and needn't be a level. Weight in a distant band can pull a mark far out, and the centre too.", "The shares of the highest filled and the lowest empty state are means over any states that are degenerate with them. Those within 0.3 eV can differ, since a flatter band nearby can outweigh that state.", "These states are calculated without spin–orbit coupling, which would split I 5p and Rb 4p.", "The remaining notes are on the crystal's structure and ground state.", "The gap of a halide in r²SCAN+rVV10 is typically 25 to 35% too narrow, by our tests.", "With spin–orbit coupling a gap in r²SCAN+rVV10 is usually too narrow, so it needn't be nearer the real one than the gap without."], "caution": "Some of these results are doubtful; see the notes after them.", "structure": {"cell": {"a": 16.89, "b": 4.74, "c": 12.089, "beta": 125.18}, "sites": [["Rb", "4i", 0.1711, 0, 0.767], ["Na", "2a", 0, 0, 0], ["Na", "4i", 0.3862, 0, 0.6256], ["I", "2d", 0, 0.5, 0.5], ["I", "4i", 0.1942, 0, 0.3079], ["I", "4i", 0.4116, 0, 0.0832]], "relaxed_in": "r²SCAN+rVV10", "starting_structure": "a calculated one from the Alexandria database"}, "values": {"filled_shells": {"Rb 4p": {"electrons_per_atom": 6.0, "centre_eV": -9.71, "lower_mark_eV": -9.8, "upper_mark_eV": -9.6}, "I 5p": {"electrons_per_atom": 5.7, "centre_eV": -0.89, "lower_mark_eV": -1.7, "upper_mark_eV": -0.3}}, "shares_within_0.3_eV_of_the_valence_band_top_percent": {"I 5p": 99, "the rest": 1}, "shares_within_0.3_eV_of_the_conduction_band_bottom_percent": {"I 5p": 3, "the rest": 97}, "shares_of_the_highest_filled_state_percent": {"I 5p": 99, "the rest": 1}, "shares_of_the_lowest_empty_state_percent": {"the rest": 100}}, "ground_state": {"method": "r²SCAN+rVV10", "program": "our DFT code", "energy_above_hull_meV_per_atom": 22, "magnetic_order": "none"}, "notes_on_the_results": {"notes": ["The highest energy at which Rb 4p holds most of the states is −9.57 eV, and the next band begins 7.50 eV above that.", "The rest of the states lies in shells that aren't named, such as most elements' outer s, or in no orbital, as between the atoms. At the conduction-band bottom it is so large that the named shells are a poor description. Most metals' empty p shells aren't projected on, so their neighbours' counts and shares take in part of that weight."]}, "run_times": {"this_property": ["Our DFT code, r²SCAN+rVV10 single point with density of states (10 atoms, 6×6×6 k-mesh, 13×13×13 k-mesh for the density of states): 53 s on 16 vCPUs (AMD EPYC)."]}}